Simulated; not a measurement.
{"formula": "Rb2MnIr3O12", "space_group": "R-3m", "property": "electric field gradients and quadrupole couplings", "method": {"name": "r²SCAN", "program": "dft", "known_error": "These runs use the DFT code's usual PAW data, as the ground state did."}, "notes": ["The gradients are for atoms at rest. Vzz is the tensor's principal value of largest size. A coupling is the size of eQVzz/h, for the isotope's tabulated quadrupole moment Q (Stone, IAEA, INDC(NDS)-0833, 2021). A site's number counts its element's sites in the structure's order.", "Spin–orbit coupling is left out, which can move the gradients at and beside Ir. In our tests it moved some heavy elements' by next to nothing, and Bi's in Bi₂Se₃ by over half.", "The gradients are those of the magnetic state, whose order, uneven filling of the orbitals or slight distortion can give a site a gradient or an asymmetry that the structure's symmetry forbids. Where it makes a site's atoms differ, the largest is given. An NQR line leaves out the hyperfine field of that order, which would split it.", "The gradient at Ir depends on how its open d shell is filled, which spin–orbit coupling, left out here, can change. In our tests on four salts of Fe with nearly degenerate d orbitals, the splittings were mostly 1.6 to 3 times too large.", "The remaining notes are on the crystal's structure and ground state.", "Without a U, r²SCAN can turn an insulating oxide or halide with moments into a metal.", "The magnetic orders were compared without spin–orbit coupling, which is strong on Ir, and can change which is lowest.", "r²SCAN can give a metal moments that are too large, or that the real one lacks, and can choose the wrong order."], "caution": "Some of these results are doubtful; see the notes after them.", "values": {"sites": {"Rb": {"Vzz_1e21_V_per_m2": 0.4, "asymmetry": 0.0, "isotope": "87Rb", "quadrupole_coupling_size_MHz": 1.28, "highest_NQR_line_MHz": 0.641}, "Mn": {"Vzz_1e21_V_per_m2": -0.01}, "Ir": {"Vzz_1e21_V_per_m2": -17.5, "asymmetry": 0.07, "Vzz_axis": "at 30° to its shortest bond (to O)", "isotope": "191Ir", "quadrupole_coupling_size_MHz": 346, "highest_NQR_line_MHz": 173}, "O1": {"Vzz_1e21_V_per_m2": 7.13, "asymmetry": 0.03, "isotope": "17O", "quadrupole_coupling_size_MHz": 4.41, "highest_NQR_line_MHz": 1.32}, "O2": {"Vzz_1e21_V_per_m2": 9.14, "asymmetry": 0.2, "isotope": "17O", "quadrupole_coupling_size_MHz": 5.66, "highest_NQR_line_MHz": 1.68}}}, "structure": {"cell": {"a": 7.104, "c": 17.117}, "sites": [["Rb", "6c", 0, 0, 0.37], ["Mn", "3a", 0, 0, 0], ["Ir", "9d", 0.5, 0, 0.5], ["O", "18h", 0.1246, 0.8754, 0.9386], ["O", "18h", 0.1304, 0.8696, 0.1935]], "relaxed_in": "r²SCAN", "starting_structure": "a calculated one from the Alexandria database"}, "ground_state": {"method": "r²SCAN", "program": "dft", "energy_above_hull_meV_per_atom": 33, "magnetic_order": "ferrimagnetic"}, "notes_on_the_results": {"notes": ["Among the atoms of Ir, Vzz lies along 3 different directions.", "By Löwdin's projections in the DFT code, Ir's d orbitals hold 6.60 electrons, and dxy + dx²−y² − (dxz + dyz)/2 − dz² is −0.08, with z along the axis of Vzz. These counts move charge from anions to cations, so they compare only between sites with like neighbours, and to about 0.03 electron. A positive imbalance makes Vzz more positive, but uneven p orbitals, which aren't counted, often outweigh it.", "The gradient at Ir is less sure than the known error says.", "At Rb, Mn, O1 and O2, a coarser mesh of k-points may change the gradient by up to a quarter, or by 0.04 × 10²¹ V/m² where it is small.", "At Mn the asymmetry comes out as 0.00, and 55Mn's coupling and highest NQR line as 0.085 and 0.025 MHz. Only Vzz is given as a value, and it shows only that the gradient is near zero, since in a metal so small a one may be mostly the k-mesh's noise."]}, "run_times": {"this_property": ["r²SCAN single point with electric field gradients (18 atoms, 9×9×9 k-mesh, spin-polarised): 39 s on 16 vCPUs (Intel Xeon).", "r²SCAN single point with electric field gradients on a coarser k-mesh as a check (18 atoms, 7×7×7 k-mesh, spin-polarised): 3.2 min on 4 vCPUs (Intel Xeon).", "r²SCAN single point (18 atoms, 7×7×7 k-mesh, spin-polarised): 36 s on 16 vCPUs (Intel Xeon).", "Together these used 33 vCPU-minutes."]}}